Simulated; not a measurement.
{"formula": "V4Pt5Au", "space_group": "P4/mmm", "property": "orbital make-up of the electronic states", "method": {"name": "r²SCAN, with Löwdin's projections of the states", "program": "our DFT code", "known_error": "In our tests on 61 crystals, our DFT code and VASP agreed within 0.05 eV on a centre and 1 point on a share nine times in ten, but another choice of orbitals often changes a share by 10 to 60% of itself, and typically moves a centre by 0.1 eV, or by 0.3 for an early metal's d and 0.7 for a metal's p."}, "notes": ["Our DFT code projects the states on free atoms' orbitals, made orthogonal by Löwdin's method, and our own script averages over energy, so counts and shares are approximate.", "A shell's centre is the mean energy of the middle 80% of its filled states, over all its element's atoms, and its marks are the means around their 10% and 90% points. Its count includes its share of the bonds, so a formally empty shell has one too.", "Energies are from the Fermi level, and states are counted down to −12 eV, or −17 for V 3d. A shell may have gaps between its marks, so its centre is a mean and needn't be a level. Weight in a distant band can pull a mark far out, and the centre too.", "Densities of states are of both spins, and are converged to about 5%, except beside narrow peaks and in dips. Those at the Fermi level are averaged over about 0.1 eV, so beside a steep edge they take in its tail.", "The rest of the states lies in shells that aren't named, such as most elements' outer s, or in no orbital, as between the atoms. Most metals' empty p shells aren't projected on, so their neighbours' counts and shares take in part of that weight.", "These states are calculated without spin–orbit coupling, which would split Au 5d and Pt 5d."], "caution": "The crystal's structure or ground state is in some doubt; see the notes after the results.", "values": {"filled_shells": {"V 3d": {"electrons_per_atom": 3.8, "centre_eV": -1.95, "lower_mark_eV": -5.3, "upper_mark_eV": -0.4}, "Pt 5d": {"electrons_per_atom": 8.9, "centre_eV": -4.12, "lower_mark_eV": -6.1, "upper_mark_eV": -1.8}, "Au 5d": {"electrons_per_atom": 9.7, "centre_eV": -4.42, "lower_mark_eV": -6.6, "upper_mark_eV": -2.2}}, "states_at_the_fermi_level_per_eV_per_atom": 0.62, "mean_states_per_eV_per_atom_in_ranges_from_the_fermi_level": {"−1.5 to 0 eV": 0.92, "−0.3 to 0 eV": 0.63, "0 to 0.3 eV": 0.91, "0 to 1.5 eV": 0.76}, "shares_at_the_fermi_level_percent": {"V 3d": 66, "Pt 5d": 19, "Au 5d": 3, "the rest": 12}, "states_at_the_fermi_level_per_eV_per_atom_of_its_element": {"V 3d": 1.04, "Pt 5d": 0.24, "Au 5d": 0.16}}, "structure": {"cell": {"a": 2.728, "c": 19.7}, "sites": [["V", "2g", 0, 0, 0.098], ["V", "2g", 0, 0, 0.2937], ["Pt", "1c", 0.5, 0.5, 0], ["Pt", "2h", 0.5, 0.5, 0.1958], ["Pt", "2h", 0.5, 0.5, 0.3852], ["Au", "1b", 0, 0, 0.5]], "relaxed_in": "r²SCAN", "starting_structure": "a calculated one from the Alexandria database"}, "ground_state": {"method": "r²SCAN", "program": "our DFT code", "energy_above_hull_meV_per_atom": 49, "magnetic_order": "antiferromagnetic"}, "notes_on_the_results": {"notes": ["Within 1.5 eV of the Fermi level the density of states, per eV and atom and averaged over about 0.1 eV, is highest (1.20) at the upper end of that range. Within 1.5 eV of the Fermi level it is lowest (0.49) at +1.25 eV.", "The remaining notes are on the crystal's structure and ground state.", "Only some starts reach its moments, and DFT often gives such a metal moments that the real one lacks, so this one's may not be real."]}, "run_times": {"this_property": ["Our DFT code, r²SCAN single point with density of states (20 atoms, 9×9×9 k-mesh, 17×17×17 k-mesh for the density of states, spin-polarised): 3.2 min on 16 vCPUs (AMD EPYC)."]}}